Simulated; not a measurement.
{"formula": "Y2Ir2Al3", "space_group": "C2/m", "property": "Mössbauer parameters", "of": {"nucleus": "193Ir"}, "method": {"name": "r²SCAN", "program": "dft", "known_error": "These runs use's own PAW data, which differ from the ground state's."}, "notes": ["Spin–orbit coupling is left out, which can move the gradients at and beside Ir. In our tests it moved some heavy elements' by next to nothing, and Bi's in Bi₂Se₃ by over half.", "Where the asymmetry is near 1, the signs and Vzz's axis say little."], "values": {"sites": {"Ir": {"isomer_shift_mm_per_s": 1.12, "quadrupole_splitting_mm_per_s": 2.99, "Vzz_1e21_V_per_m2": 17.2, "asymmetry": 0.91, "Vzz_axis": "at 85° to its shortest bond (to Al)"}}}, "structure": {"cell": {"a": 10.269, "b": 4.105, "c": 7.029, "beta": 115.38}, "sites": [["Y", "4i", 0.3556, 0, 0.2273], ["Ir", "4i", 0.365, 0, 0.7969], ["Al", "2a", 0, 0, 0], ["Al", "4i", 0.1447, 0, 0.4393]], "relaxed_in": "r²SCAN", "starting_structure": "a calculated one from the Alexandria database"}, "ground_state": {"method": "r²SCAN", "program": "dft", "energy_above_hull_meV_per_atom": 34, "magnetic_order": "none"}, "notes_on_the_results": {"notes": ["The parameters are for atoms at rest. Velocities are for the γ ray of 73 keV. The splitting has the sign of eQVzz, for the ground level's tabulated quadrupole moment Q of +751 mb (Stone, IAEA, INDC(NDS)-0833, 2021).", "By Löwdin's projections in the DFT code, Ir's d orbitals hold 8.17 electrons, and dxy + dx²−y² − (dxz + dyz)/2 − dz² is −0.06, with z along the axis of Vzz. These counts move charge from anions to cations, so they compare only between sites with like neighbours, and to about 0.03 electron. A positive imbalance makes Vzz more positive, but uneven p orbitals, which aren't counted, often outweigh it.", "The isomer shift is against Ir metal, from the density at the nucleus by a straight line that is fitted to the measured shifts of 7 sites. So few sites make the known error itself unsure, and five of them are complex ions, which we calculated in salts of our own choice."]}, "run_times": {"this_property": ["r²SCAN single point with electric field gradients (7 atoms, 2,916 k-points): 2.4 min on 4 vCPUs (Intel Xeon).", "r²SCAN single point with electric field gradients on a coarser k-mesh as a check (7 atoms, 1,470 k-points): 67 s on 4 vCPUs (Intel Xeon).", "r²SCAN single point (7 atoms, 735 k-points): 11 s on 16 vCPUs (AMD EPYC).", "Together these used 17 vCPU-minutes."]}}